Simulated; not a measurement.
{"formula": "LiTl(IO3)4", "space_group": "P-1", "property": "electric field gradients and quadrupole couplings", "method": {"name": "r²SCAN+rVV10", "program": "dft", "known_error": "In our tests on 74 crystals, 83 quadrupole couplings of various elements lay typically 10% from the measured ones, and within 25% four times in five, though small ones can be far off."}, "notes": ["The gradients are for atoms at rest. Vzz is the tensor's principal value of largest size. A coupling is the size of eQVzz/h, for the isotope's tabulated quadrupole moment Q (Stone, IAEA, INDC(NDS)-0833, 2021). A site's number counts its element's sites in the structure's order.", "Spin–orbit coupling is left out, which can move the gradients at and beside Tl and I. In our tests it moved some heavy elements' by next to nothing, and Bi's in Bi₂Se₃ by over half.", "We haven't compared a gradient at Tl with measurement, so the known error doesn't cover it.", "The remaining notes are on the crystal's structure and ground state.", "The gap in r²SCAN+rVV10 is typically 20 to 30% too narrow, by our tests."], "caution": "Some of these results are doubtful; see the notes after them.", "values": {"sites": {"Li": {"Vzz_1e21_V_per_m2": -0.06, "asymmetry": 0.76, "isotope": "7Li", "quadrupole_coupling_size_MHz": 0.058, "highest_NQR_line_MHz": 0.031}, "Tl": {"Vzz_1e21_V_per_m2": -12.7, "asymmetry": 0.91}, "I1": {"Vzz_1e21_V_per_m2": -55.5, "asymmetry": 0.2, "Vzz_axis": "along a", "isotope": "127I", "quadrupole_coupling_size_MHz": 923, "highest_NQR_line_MHz": 275}, "I2": {"Vzz_1e21_V_per_m2": -55.3, "asymmetry": 0.26, "Vzz_axis": "at 52° to its shortest bond (to O)", "isotope": "127I", "quadrupole_coupling_size_MHz": 920, "highest_NQR_line_MHz": 272}, "O1": {"Vzz_1e21_V_per_m2": 13.3, "asymmetry": 0.66, "isotope": "17O", "quadrupole_coupling_size_MHz": 8.22, "highest_NQR_line_MHz": 2.3}, "O2": {"Vzz_1e21_V_per_m2": 14.5, "asymmetry": 0.28, "isotope": "17O", "quadrupole_coupling_size_MHz": 8.96, "highest_NQR_line_MHz": 2.65}, "O3": {"Vzz_1e21_V_per_m2": 13.8, "asymmetry": 0.37, "isotope": "17O", "quadrupole_coupling_size_MHz": 8.52, "highest_NQR_line_MHz": 2.49}, "O4": {"Vzz_1e21_V_per_m2": 14.5, "asymmetry": 0.45, "isotope": "17O", "quadrupole_coupling_size_MHz": 8.98, "highest_NQR_line_MHz": 2.6}, "O5": {"Vzz_1e21_V_per_m2": 14.7, "asymmetry": 0.15, "isotope": "17O", "quadrupole_coupling_size_MHz": 9.1, "highest_NQR_line_MHz": 2.72}, "O6": {"Vzz_1e21_V_per_m2": 13.2, "asymmetry": 0.36, "isotope": "17O", "quadrupole_coupling_size_MHz": 8.18, "highest_NQR_line_MHz": 2.4}}}, "structure": {"cell": {"a": 4.83, "b": 6.564, "c": 8.619, "alpha": 85.42, "beta": 89.44, "gamma": 89.74}, "sites": [["Li", "1a", 0, 0, 0], ["Tl", "1c", 0, 0.5, 0], ["I", "2i", 0.0127, 0.8033, 0.6565], ["I", "2i", 0.4915, 0.7229, 0.2663], ["O", "2i", 0.1453, 0.7765, 0.8596], ["O", "2i", 0.2142, 0.0332, 0.6001], ["O", "2i", 0.2392, 0.6209, 0.5734], ["O", "2i", 0.2613, 0.2563, 0.8959], ["O", "2i", 0.2706, 0.9299, 0.1954], ["O", "2i", 0.2873, 0.5087, 0.2]], "relaxed_in": "r²SCAN+rVV10", "starting_structure": "a guess, made by putting other elements into another crystal's structure, and relaxing or resizing it with learned potentials"}, "ground_state": {"method": "r²SCAN+rVV10", "program": "dft", "energy_above_hull_meV_per_atom": 0, "magnetic_order": "none"}, "notes_on_the_results": {"notes": ["By Löwdin's projections, I1's p orbital along the axis of Vzz holds 1.14 electrons, and the two across it 0.84 each on average; I2's p orbital along the axis of Vzz holds 1.14 electrons, and the two across it 0.84 each on average. These counts move charge from anions to cations, so they compare only between sites with like neighbours, and to about 0.03 electron. In our tests such counts followed large changes of a gradient, but not always those of about 10%.", "Where the asymmetry is near 1, Vzz's sign and axis say little."]}, "run_times": {"this_property": ["r²SCAN+rVV10 single point with electric field gradients (18 atoms, 144 k-points): 20 s on 16 vCPUs (Intel Xeon).", "r²SCAN+rVV10 single point (18 atoms, 144 k-points): 15 s on 16 vCPUs (AMD EPYC).", "Together these used 9.3 vCPU-minutes."]}}